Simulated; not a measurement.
{"formula": "LiZnNbO4", "space_group": "P4_322", "property": "electronic permittivity and Born charges", "method": {"name": "HSE06 perturbation theory, with the ions held, on the structure from r²SCAN", "program": "dft", "known_error": "In our tests of HSE06 on 19 crystals without moments, the electronic permittivity was typically 2% from the measured one, and at worst 35% too low."}, "notes": ["The indices and the reflectance, at normal incidence, hold well below the gap and above the vibrations, and the polarisability is by Clausius and Mossotti's relation. A single permittivity is a mean over directions, and the single index and the reflectance follow from the mean electronic permittivity. The principal indices are listed lowest first, and the birefringence is their spread.", "Tensors have x along a and y in the plane of a and b, and a Born tensor is that of the atom at its site's listed position, with a row for each direction of the field. An element's sites are numbered in the structure's order.", "The structure's stability wasn't tested in HSE06.", "The remaining notes are on the crystal's structure and ground state.", "In a wide-gap oxide of Ti, V, Nb, Ta, Mo or W, the gap in r²SCAN is typically 0 to 15% below the measured edge of absorption, by our tests."], "values": {"electronic_permittivity": 3.93, "refractive_index": 1.98, "principal_refractive_indices": [1.972, 1.972, 2.006], "birefringence": 0.034, "reflectance_below_the_gap": 0.109, "electronic_polarisability_Å3_per_formula_unit": 9.1, "electronic_permittivity_tensor": [[3.89, 0, 0], [0, 3.89, 0], [0, 0, 4.02]], "born_charges_e": [{"site": "Li", "mean": 1.08, "tensor": [[1.39, 0, 0.29], [0, 0.83, 0], [0.18, 0, 1.03]]}, {"site": "Zn", "mean": 2.45, "tensor": [[2.45, -0.26, -0.33], [-0.26, 2.45, 0.33], [0.2, -0.2, 2.46]]}, {"site": "Nb", "mean": 5.62, "tensor": [[5.42, 0, -0.59], [0, 5.49, 0], [-0.9, 0, 5.94]]}, {"site": "O1", "mean": -2.17, "tensor": [[-2.74, -1.12, 0.32], [-0.98, -2.35, 0.15], [0.34, 0.02, -1.42]]}, {"site": "O2", "mean": -2.4, "tensor": [[-1.83, 0.61, 0.46], [0.6, -2.09, -0.01], [0.55, 0, -3.29]]}]}, "structure": {"cell": {"a": 6.075, "c": 8.356}, "sites": [["Li", "4a", 0, 0.2153, 0], ["Zn", "4c", 0.2589, 0.2589, 0.625], ["Nb", "4b", 0.5, 0.2128, 0], ["O", "8d", 0.0163, 0.2631, 0.2529], ["O", "8d", 0.2657, 0.4816, 0.0159]], "relaxed_in": "r²SCAN", "starting_structure": "a measured one from the Crystallography Open Database"}, "ground_state": {"method": "r²SCAN", "program": "dft", "energy_above_hull_meV_per_atom": 0, "magnetic_order": "none"}, "run_times": {"this_property": ["HSE06 single point (28 atoms, 8 k-points): 20 s on 16 vCPUs (Intel Xeon).", "HSE06 DFPT permittivity and Born charges with their ground state (28 atoms, 8 k-points, further k-points of its own for the field's response): 36 s on 16 vCPUs (AMD EPYC).", "Together these used 15 vCPU-minutes."]}}